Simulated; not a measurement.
{"formula": "Na3SbS4", "space_group": "P-42_1c", "property": "relaxed structure and ground state", "method": {"name": "r²SCAN0", "program": "dft", "in_general": "The crystal is relaxed with density functional theory in a plane-wave PAW code, using r²SCAN0, a hybrid of r²SCAN with a quarter of exact exchange, with spin. DFT starts from a learned potential's guess (PET-MAD or PET-OMat) where that lies near the starting structure, and from the starting structure too where the guess goes far. A few collinear magnetic orders are tried wherever a moment survives, and the relaxation keeps the starting symmetry unless such an order lowers it. All this is at 0 K, for perfectly ordered crystals, without zero-point energy, spin–orbit coupling, a Hubbard U or long-range dispersion forces. Here r²SCAN relaxes each crystal first and searches its magnetic orders. r²SCAN0 then relaxes it again on a coarser k-mesh, and its energy is corrected to the usual mesh by the change that r²SCAN shows between the two. In HSE06, where we tested it, that leaves an error of about 2 meV per atom in an insulator, and up to 20 in a metal. Where both functionals give a crystal no moments and a gap of over 0.15 eV, and r²SCAN shows that the coarser mesh displaces its structure, that is corrected in the same way.", "caveats": ["r²SCAN0 is meant for wide gaps. In our tests, those that it put under 5 eV were 0.8 eV too wide on average."]}, "structure": {"cell": {"a": 7.119, "c": 7.327}, "sites": [["Na", "2a", 0, 0, 0], ["Na", "4d", 0, 0.5, 0.0818], ["Sb", "2b", 0, 0, 0.5], ["S", "8e", 0.1689, 0.209, 0.3201]], "relaxed_in": "r²SCAN0", "starting_structure": "a measured one from the Crystallography Open Database", "before_relaxation": {"space_group": "P-42_1c", "cell": {"a": 7.165, "c": 7.29}, "sites": [["Na", "2a", 0, 0, 0], ["Na", "4d", 0, 0.5, 0.0601], ["Sb", "2b", 0, 0, 0.5], ["S", "8e", 0.1724, 0.2056, 0.3171]]}}, "values": {"volume_Å3_per_atom": 23.21, "density_g_per_cm3": 2.85, "formation_energy_eV_per_atom": -0.98, "band_gap_eV": 4.24, "least_direct_gap_eV": 4.24, "magnetic_order": "none"}, "measured": ["Measured at an unlisted temperature: a = 7.165 Å and c = 7.290 Å (Gamo et al., ACS Applied Energy Materials, 2021; COD 4518779). The relaxed volume is 0.8% smaller. In the measured cell, the relaxed fractional coordinates put every atom within 0.16 Å of its measured place."], "notes_on_the_results": {"notes": ["Relaxed Na₃SbS₄: space group P-42_1c, 16 atoms in the primitive cell, 23.21 Å³ per atom, 2.85 g/cm³", "Neighbours: Na1 has 8 S (4 at 3.03 and 4 at 3.40 Å) [NaS₈ triangular dodecahedron]. Na2 has 6 S (2 at 2.88, 2 at 2.96 and 2 at 3.07 Å). Sb has 4 S at 2.32 Å [SbS₄ tetrahedron]. S has 1 Sb at 2.32 Å and 5 Na at 2.88 to 3.40 Å. The shortest Na–Na distance is 3.61 Å and Na–Sb 3.61 Å.", "Formation energy: −0.980 eV per atom, from bcc Na (space group Im-3m), rhombohedral Sb (space group R-3m) and orthorhombic S₈ (space group Fddd).", "Magnetism: no moments.", "r²SCAN had relaxed the crystal to 23.34 Å³ per atom.", "Band gap (r²SCAN0): 4.24 eV, direct, at Γ. On this structure r²SCAN's gap is 2.58 eV, and direct. r²SCAN0 is meant for wide gaps. In our tests, those that it put under 5 eV were 0.8 eV too wide on average."]}, "run_times": {"this_calculation": ["r²SCAN single point, 4 runs (16 atoms): from 6 s (3×3×3 k-mesh) to 15 s (96 k-points) on 4 vCPUs (AMD EPYC), summing to 48 s.", "r²SCAN relaxation (16 atoms, 36 k-points, 5 steps): 73 s on 4 vCPUs (AMD EPYC 7R43).", "r²SCAN0 relaxation (16 atoms, 3×3×3 k-mesh, 4 steps): 49 s on 16 vCPUs (Intel Xeon).", "r²SCAN single point with band energies, 2 runs (16 atoms, 36 k-points): 9 s (bands at 3 k-points) and 11 s (bands at 24 k-points) on 4 vCPUs (AMD EPYC).", "r²SCAN0 single point with band energies (16 atoms, 32 k-points, bands at 1 k-point): 42 s on 16 vCPUs (AMD EPYC).", "Together these used 34 vCPU-minutes."]}}